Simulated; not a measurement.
{"material": "amorphous Bi₅₃Pb₂₈Al₁₉ oxide", "nominal_atomic_percent": {"Al": 8.05, "Bi": 22.46, "O": 57.63, "Pb": 11.86}, "how_its_cells_were_made": "The learned potential PET-MAD-S 1.6 cooled 6 melts of about 98 atoms (starting temperature 4100 to 4500 K) at 90 to 99 K/ps, with its pressure corrected to DFT's, to 45% of their starting temperature, and then to 300 K in a few ps. VASP, in r²SCAN+rVV10 without spin, then relaxed each glass's atoms and volume at 0 K. Springs kept the hot anions from pairing. So fast a quench leaves more disorder than a real glass has, and the composition may really crystallise or unmix.", "cells": 6, "density": {"method": "The volume that VASP's r²SCAN+rVV10 gave after the learned potential's quench.", "known_error": "It was 4% from the measured density (root mean square) in 45 oxide glasses and dense films.", "g_per_cm3": 7.7}, "thermal_conductivity": {"method": "Calculated by the harmonic theory of Allen and Feldman, in r²SCAN+rVV10 without spin, by our plane-wave PAW DFT code. That relaxed each cell's atoms again at its volume, to 0.003 eV/Å, and found its force constants by perturbation theory, at 500 eV and Γ. They were interpolated to 4×4×4 wavevectors, with the long-ranged forces of the Born charges. A mode's diffusivity sums its couplings to the others by the heat flux, and we gave that sum's delta function a Gaussian's standard deviation of 0.78 to 0.84 meV, which is four spacings of the lower half of the modes. The modes have Bose–Einstein statistics, and the structure is frozen at every temperature. Anharmonicity, the long free paths of sound waves, any electrons' heat and a film's interfaces are left out.", "known_error": "It usually reads low, and it failed its check on films. For about 55 bulk oxide glasses at room temperature, it gave a median 0.8 of the measured value, and 0.65 to 1.1 for eight in ten. About a quarter of those were measured as diffusivities, which we multiplied by our own heat capacities. For 19 oxide and nitride films the median was 0.8 too, but that range was 0.5 to 1.6, and it predicted the changes between one laboratory's films no better than assuming none. In–Zn and In–Ga–Zn oxides read 0.45 to 0.75, and no oxide of Hf or Zr could be checked. Other temperatures are nearly unchecked, and the cold values can be much lower still, as Si₃N₄'s was at 100 K.", "numerical_tests": "In tests on three to fourteen oxide cells each, other k-points, a higher cutoff or HSE06 moved the value at 300 K by under 2%. Twice the atoms moved Al₂O₃'s by 2%, and SiO₂'s by −1 ± 8%. VASP's force constants, with our own sum, agreed within 3% in two cells.", "cautions": ["Some of these results are doubtful; see the notes after them."], "at_300_k_w_per_m_k": 0.425, "its_standard_error_over_the_cells": 0.004, "by_cell_at_300_k_w_per_m_k": {"1": 0.427, "2": 0.436, "3": 0.432, "4": 0.41, "5": 0.422, "6": 0.421}, "thermal_diffusivity_at_300_k_mm2_per_s": 0.224, "by_temperature_w_per_m_k": {"100 K": 0.243, "150 K": 0.316, "200 K": 0.367, "250 K": 0.401, "300 K": 0.425, "400 K": 0.453, "500 K": 0.467, "600 K": 0.476}, "notes_on_the_results": {"cautions": ["In cell 3, the Bragg reflections are near or over our limit for a glass, so there may be some crystalline order."]}}, "minimum_thermal_conductivity": {"method": "Cahill and Pohl's formula, for comparison, with the speeds of sound from Voigt's averages of VASP's r²SCAN+rVV10 elastic constants. For those a learned potential proposed how the ions follow a strain.", "known_error": "For about 75 oxides and nitrides, the value at 300 K was a median 1.0 times the measured one, and 0.7 to 1.6 for eight in ten. Such cells' Young's moduli average about a fifth under the measured ones, so the speeds are probably a tenth low.", "longitudinal_and_transverse_speeds_km_per_s": [2.68, 1.44], "at_300_k_w_per_m_k": 0.44, "at_high_temperature_w_per_m_k": 0.45}, "thermodynamics": {"method": "Our harmonic sums over the same r²SCAN+rVV10 modes of our DFT code, at constant volume.", "known_error": "They weren't checked against measurements. They leave out anharmonicity, expansion, the glass transition and the configurational entropy.", "heat_capacity_j_per_g_k": {"100 K": 0.136, "150 K": 0.178, "200 K": 0.209, "250 K": 0.231, "300 K": 0.246, "400 K": 0.266, "500 K": 0.277, "600 K": 0.284}, "vibrational_entropy_at_300_k_j_per_k_and_mole_of_atoms": 28.5, "zero_point_energy_mev_per_atom": 54.1}, "vibrations": {"method": "Our sums over the same harmonic r²SCAN+rVV10 modes and Allen–Feldman diffusivities of our DFT code, with the cells pooled. A participation ratio is 1 where all atoms share a mode's energy equally.", "known_error": "They weren't checked against measurements. In four cells of various glasses, VASP's wavenumbers agreed within about 5 cm⁻¹ (root mean square). So small a cell describes the lowest band poorly, and overstates a localised mode's participation ratio.", "columns": ["per cent of the modes", "their mean diffusivity in mm²/s", "per cent of the conductivity at 300 K", "their mean participation ratio at Γ", "per cent of the infrared intensity at Γ, by the Born charges of every cell"], "by_wavenumber_per_cm": {"0 to 50": [9.1, 0.324, 16.1, 0.23, 0.7], "50 to 100": [16.0, 0.208, 18.0, 0.25, 2.1], "100 to 150": [11.2, 0.16, 9.4, 0.29, 4.0], "150 to 200": [7.9, 0.211, 8.6, 0.31, 8.4], "200 to 250": [7.2, 0.265, 9.4, 0.3, 9.6], "250 to 300": [6.2, 0.275, 8.0, 0.29, 7.8], "300 to 350": [6.3, 0.256, 7.2, 0.26, 9.3], "350 to 400": [6.1, 0.23, 5.9, 0.26, 8.5], "400 to 450": [6.2, 0.236, 5.7, 0.24, 9.6], "450 to 500": [5.2, 0.261, 4.9, 0.23, 8.8], "500 to 550": [4.3, 0.223, 3.2, 0.2, 5.9], "550 to 600": [3.3, 0.161, 1.6, 0.13, 4.6], "600 to 650": [2.4, 0.091, 0.6, 0.09, 3.7], "650 to 700": [2.2, 0.059, 0.3, 0.06, 3.7], "700 to 750": [2.7, 0.079, 0.5, 0.07, 5.4], "750 to 800": [2.1, 0.073, 0.3, 0.06, 4.6], "800 to 850": [0.9, 0.052, 0.1, 0.04, 2.2], "850 to 900": [0.4, 0.03, 0.0, 0.02, 0.9], "900 to 950": [0.2, 0.005, 0.0, 0.02, 0.2], "950 to 1000": [0.1, 0.019, 0.0, 0.02, 0.2]}}, "dielectric_response": {"method": "Perturbation theory in r²SCAN+rVV10 by our DFT code, on a shifted 2×2×2 mesh, with the ions' part from the harmonic modes at Γ. One soft mode can dominate that part in a cell, so these are medians over every cell.", "known_error": "These weren't themselves checked against measurements. In 356 oxide cells both constants were a median 2% above those of a method in VASP, whose static constant erred by about 25% against measured oxides. That one was 1.6 to 1.8 times too high for five of nine films with much La or Zr, and only 0.4 to 0.6 of the four highest measured constants, those of Nb₂O₅, SrTa₂O₆, LaLuO₃ and a bismuth borate.", "electronic_dielectric_constant": 4.83, "static_dielectric_constant": 22.7, "mean_born_charges_e": {"Al": 2.79, "Bi": 3.76, "O": -2.44, "Pb": 2.82}}, "run_times": ["r²SCAN+rVV10 relaxation, perturbation theory with a field and Allen–Feldman sums in our DFT code, 6 runs (97 to 99 atoms): 695 to 1,174 s each on 16 vCPUs (AMD EPYC)."]}